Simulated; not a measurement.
{"formula": "SrZn(SO4)2", "space_group": "R-3", "property": "band gap", "method": {"name": "HSE06, without phonons or spin–orbit coupling, but for the values that name the coupling", "program": "dft"}, "notes": ["HSE06's band edges were sought on its k-mesh, at points where the ground state's bands lie at or near their edges, and where its own levels pointed to a narrower gap. So a place that symmetry doesn't fix is usually taken from those bands, and is only rough.", "Coordinates of k are in the reciprocal axes of the conventional cell."], "structure": {"cell": {"a": 4.786, "c": 21.275}, "sites": [["Sr", "3a", 0, 0, 0], ["Zn", "3b", 0, 0, 0.5], ["S", "6c", 0, 0, 0.2468], ["O", "6c", 0, 0, 0.3166], ["O", "18f", 0.0056, 0.2974, 0.2258]], "relaxed_in": "r²SCAN", "starting_structure": "a calculated one from the Alexandria database"}, "values": {"band_gap_eV": 7.4, "gap_type": "indirect", "valence_top_at": "near k = (0.14, 0.43, 1)", "conduction_bottom_at": "Γ", "least_direct_gap_eV": 7.62, "least_direct_gap_at": "Γ", "band_gap_with_spin_orbit_eV": 7.4}, "ground_state": {"method": "r²SCAN", "program": "dft", "energy_above_hull_meV_per_atom": 24, "band_gap_eV": 6.09, "magnetic_order": "none"}, "notes_on_the_results": {"notes": ["Spin–orbit coupling doesn't change the gap in r²SCAN on this structure, and so is taken not to change HSE06's."], "on_the_method": {"known_error": "In our tests on 19 crystals other than halides to which it gave over 6 eV, HSE06 missed the measured gap, mostly an edge of absorption, by 0.65 eV on average, and was usually too narrow."}}, "run_times": {"this_property": ["HSE06 single point with band energies, 2 runs (12 atoms, 49 k-points): 11 s (bands at 3 k-points) and 14 s (bands at 1 k-point) on 16 vCPUs (AMD EPYC).", "r²SCAN+SOC single point with band energies (12 atoms, 81 k-points, with a search for the band edges over many further k-points): 15 s on 16 vCPUs (AMD EPYC).", "Together these used 11 vCPU-minutes.", "Of these, the runs added for a study of the band edges with spin–orbit coupling (methods run: r²SCAN+SOC) used 4.0 vCPU-minutes.", "A calculation may also rest on runs that weren't added for it."]}}